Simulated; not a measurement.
{"property": "formation energy and charge levels of a defect in a 2D semiconductor or insulator", "host": "monolayer WS₂ (2H) under 2% biaxial tension", "formula": "WS2", "defect": "W on a site of S", "symbol": "W_S", "series": ["Atoms on a site of S, in monolayer WS₂ under 2% biaxial tension, with what is put in changing", "W_S in monolayer WS₂, with the biaxial strain changing"], "method": "Plane-wave PAW DFT in our DFT code, on a free-standing monolayer that repeats only in its plane, with no symmetry and no vibrations. r²SCAN+rVV10 made 94 rough relaxations in a cell of 48 sites at one k-point, from different sites, remade bonds, random moves and net spins, and from the lowest neutral shapes among 120 relaxations in the learned potential PET-MAD and in another. r²SCAN+rVV10 relaxed the lowest few at each charge in the main cell of 108 sites at Γ, and HSE06, which has no dispersion here, relaxed the lowest few of those, and each charge's shape at the next. r²SCAN+rVV10 also tried HSE06's lowest. rev-vdW-DF2 relaxed only r²SCAN+rVV10's lowest, or failing that HSE06's. Each of these three functionals has its own lattice, which is strained and held. Forces were brought under 0.025 eV/Å. The charges from −2 to +2 were tried. The screened hybrid is a single point on HSE06's structure. It is r²SCAN with a share of exact exchange that follows the sheet's calculated screening, from 6% at short range to 100% at long range. Spin–orbit coupling is only in the values that name it, which are single points with any moment along the normal. Each listed charge's lowest state in the main cell was tested by our DFT code's search for lower electronic states. A charged cell is corrected to a lone defect by our own form of the dielectric-slab correction (after Komsa and others, Phys. Rev. X 4, 031044), with r²SCAN+rVV10's static polarisabilities and the far atoms' potentials.", "lab_check_and_known_error": "This kind missed its lab check for levels, sites and ionisation energies, and passed it for the type of doping. The levels were measured by tunnelling in Mo and W dichalcogenides on substrates, while these sheets are free, and are themselves uncertain by 0.1 to 0.35 eV. With spin–orbit shifts added, HSE06's one-electron levels missed 21 measured depths by 0.30 eV on average (14% of the gap, against a mark of 10%), mostly by being shallower, and ordered 87% of clearly different pairs rightly. Its charge transition levels missed 12 by 0.29 eV (15%), the screened hybrid's by 0.27 (14%), and both ordered only 55% rightly. HSE06 had the measured type of doping in 24 of 26 cases, and the site, shape or spin in 10 of 14, some of them measured on thicker crystals, and two hosts' ionisation energies missed by 3% on average. Before doubtful measurements were set aside those were 25 of 29, 10 of 15 and, for three hosts, 6%. No formation energy was checked against a measurement. In r²SCAN+rVV10, and mostly in Mo and W dichalcogenides, a cell about twice as large moved formation energies and levels by 0.02 eV on average (under 1% of the mean energy or gap), though a shallow carrier's can move by 0.2. In that functional VASP repeated 49 formation energies to 0.02 eV on average (0.7% of their mean size), and 99 levels to under 0.01 eV (0.3% of the gap). In 59 cases from across this kind, a search with three times the starts found an HSE06 state that was over 0.1 eV lower (4% of a typical gap) at 10 of 195 charges, by up to 0.85 eV, though at none in a Mo or W dichalcogenide.", "definitions": "A defect counts as named while its guests stay near their sites and no other atom leaves its own by most of a bond. Other defects of the same atoms, such as swaps, weren't searched in full. Charge transition levels are thermodynamic, between the lowest shapes and spins found at each charge, and include the weakly screened energy of charging a sheet in vacuum. Of the band gaps, only the screened hybrid's and G₀W₀'s have that energy too, so a level just beyond another method's edge (a negative depth) can be inside a free sheet's gap. The screened hybrid's depths can be a few tenths of an eV too large, as its gap is mostly wider than G₀W₀'s and lacks spin–orbit coupling. A substrate or a dielectric would narrow the gap, and make donors and acceptors shallower. A carrier spreads over the cell if its mean weight on the outer half of the atoms is over 60% of that on all. A charge that is only such a carrier isn't counted, and a method that doesn't hold a charge has no value for its levels. A defect that is positive at mid-gap acts as a donor, and one that is negative as an acceptor, while a neutral one may still be a deep trap. There two charges are given where a level lies within 0.1 eV, and a neutral defect's spread carrier counts as given up. The screening length is 2π times the in-plane polarisability. One-electron levels are Kohn–Sham eigenvalues above that method's valence band, aligned by the far atoms with no charge correction. They're among the ten bands on either side of the last filled one, less those that spread over the cell. Without spin or spin–orbit coupling each holds two electrons. HSE06's solid reservoirs have r²SCAN+rVV10's cells, which are scaled to its own minimum unless they hold layers, chains or molecules. In a limit that is rich in one of the host's elements, the monolayer sets the other's, and no further compound is considered. A method in which the monolayer is unstable against its elements has no such limits. Heights count from the bent sheet, and nearest atoms are in Å from the defect's middle, with z along the normal. Moments are Hirshfeld's. A small v is a vacancy.", "notes": ["In HSE06 the level to the charge +2 lies well inside the valence band, and isn't listed.", "At the charge -2, HSE06 didn't hold a further electron at the defect."], "host_values": {"lattice_constants_Å": {"HSE06": [3.222], "r²SCAN+rVV10": [3.233], "rev-vdW-DF2": [3.237]}, "bonds_in_HSE06_Å": {"W–S": [2.41]}, "band_gap_eV": {"HSE06": 1.87, "screened hybrid": 2.42, "r²SCAN+rVV10": 1.47, "rev-vdW-DF2": 1.45, "r²SCAN+rVV10 with spin–orbit coupling": 1.43}, "valence_band_from_the_vacuum_eV": {"HSE06": -6.02, "screened hybrid": -6.32, "r²SCAN+rVV10": -5.82, "rev-vdW-DF2": -5.87, "r²SCAN+rVV10 with spin–orbit coupling": -5.79}, "static_screening_length_in_r²SCAN+rVV10_Å": 39.2, "formation_energy_eV_per_formula_unit": {"HSE06": -2.7, "r²SCAN+rVV10": -2.51, "rev-vdW-DF2": -2.45}}, "formation_energy_when_neutral_eV": {"from bcc W and α-S": {"HSE06": 6.88, "r²SCAN+rVV10": 7.0, "rev-vdW-DF2": 6.8}, "W-rich": {"HSE06": 5.53, "r²SCAN+rVV10": 5.75, "rev-vdW-DF2": 5.57}, "S-rich": {"HSE06": 9.59, "r²SCAN+rVV10": 9.51, "rev-vdW-DF2": 9.25}}, "charge_with_the_Fermi_level_at_mid_gap": {"HSE06": "0", "screened hybrid": "0", "r²SCAN+rVV10": "0", "rev-vdW-DF2": "0"}, "charges_stable_within_the_gap": {"HSE06": [1, 0, -1], "screened hybrid": [1, 0, -1]}, "charge_transition_levels": [{"transition": "(+1/0)", "from_the_vacuum_eV": {"HSE06": -5.47, "screened hybrid": -5.45, "r²SCAN+rVV10": -5.44, "rev-vdW-DF2": -5.48, "r²SCAN+rVV10 with spin–orbit coupling": -5.39}, "above_the_valence_band_eV": {"HSE06": 0.56, "screened hybrid": 0.87, "r²SCAN+rVV10": 0.38, "rev-vdW-DF2": 0.39, "r²SCAN+rVV10 with spin–orbit coupling": 0.4}, "below_the_conduction_band_eV": {"HSE06": 1.32, "screened hybrid": 1.55, "r²SCAN+rVV10": 1.09, "rev-vdW-DF2": 1.06, "r²SCAN+rVV10 with spin–orbit coupling": 1.03}}, {"transition": "(0/-1)", "from_the_vacuum_eV": {"HSE06": -4.33, "screened hybrid": -4.36, "r²SCAN+rVV10": -4.37, "rev-vdW-DF2": -4.36, "r²SCAN+rVV10 with spin–orbit coupling": -4.35}, "above_the_valence_band_eV": {"HSE06": 1.69, "screened hybrid": 1.96, "r²SCAN+rVV10": 1.45, "rev-vdW-DF2": 1.51, "r²SCAN+rVV10 with spin–orbit coupling": 1.45}, "below_the_conduction_band_eV": {"HSE06": 0.18, "screened hybrid": 0.46, "r²SCAN+rVV10": 0.02, "rev-vdW-DF2": -0.06, "r²SCAN+rVV10 with spin–orbit coupling": -0.02}}], "agreement_of_the_methods": "HSE06, r²SCAN+rVV10 and rev-vdW-DF2 agree on the sign of the formation energy from the elements, and span 0.20 eV, or 3% of the largest. HSE06, screened hybrid, r²SCAN+rVV10 and rev-vdW-DF2 agree on its charge at mid-gap. From the vacuum, the 4 functionals' (+1/0) levels span 0.04 eV, or 2% of HSE06's gap. From the vacuum, the 4 functionals' (0/-1) levels span 0.04 eV, or 2% of HSE06's gap.", "states": [{"charge": 1, "method": "HSE06", "net_spin_μB": 1, "structure": "One W lies 0.23 Å outwards and 0.59 Å sideways from a site of S, with 4 W at 2.53 (×2), 2.90 and 3.61 Å and 2 S at 2.60 Å.", "largest_moments_μB": ["W 0.93", "W 0.08"], "Bader_charges_e": ["W +0.56"], "one_electron_levels_in_the_gap_eV": {"HSE06": ["1.37: up, empty, 74% on W, 26% on S", "1.57: up, empty, 78% on W, 22% on S", "1.61: down, empty, 73% on W, 27% on S"], "r²SCAN+rVV10 with spin–orbit coupling": ["0.13: filled", "0.88: empty", "1.01: empty", "1.08: empty", "1.27: empty"]}, "charge_correction_eV": 0.82, "nearest_atoms": ["W 0.00 0.00 1.68", "W 2.02 1.17 -0.05", "W 0.50 -1.58 -0.23", "W -1.12 1.23 -0.23", "S -1.07 -2.36 1.48", "S -2.58 0.25 1.48", "S 3.65 0.28 1.50", "S 2.06 3.02 1.50", "S 2.09 -2.42 1.42", "S -1.06 3.02 1.42", "S 0.51 0.30 -1.74", "W -2.73 -1.57 -0.09"]}, {"charge": 0, "method": "HSE06", "net_spin_μB": 2, "structure": "One W lies 0.29 Å outwards and 0.23 Å sideways from a site of S, with 3 W at 2.53 and 2.70 (×2) Å and 4 S at 2.94 (×2) and 3.20 (×2) Å.", "largest_moments_μB": ["W 1.80", "W -0.12", "W -0.10", "W -0.10", "W 0.08", "W 0.08", "W 0.07"], "Bader_charges_e": ["W +0.45"], "one_electron_levels_in_the_gap_eV": {"HSE06": ["0.32: up, filled, 79% on W, 21% on S", "0.39: up, filled, 79% on W, 21% on S", "1.72: up, empty, 78% on W, 22% on S"], "r²SCAN+rVV10 with spin–orbit coupling": ["0.43: filled", "0.63: filled", "1.18: empty"]}, "nearest_atoms": ["W 0.00 0.00 1.75", "W 1.78 0.82 -0.10", "W 0.18 -1.95 -0.10", "W -1.41 0.81 -0.19", "S -2.92 -0.16 1.45", "S -1.33 2.61 1.45", "S 3.34 -0.12 1.49", "S 1.77 -2.84 1.49", "S 1.78 2.64 1.48", "S -1.40 -2.87 1.48", "S 0.21 -0.13 -1.68"], "next_states_found": [{"higher_by_eV": {"HSE06": 0.3}, "net_spin_μB": 0, "structure": "One W lies 0.79 Å sideways from a site of S, with 4 W at 2.44, 2.46, 2.88 and 3.28 Å and 3 S at 2.49, 2.53 and 3.14 Å."}]}, {"charge": -1, "method": "HSE06", "net_spin_μB": 3, "structure": "One W lies 0.32 Å outwards from a site of S, with 3 W at 2.67 Å and 6 S at 3.19 Å.", "largest_moments_μB": ["W 2.61", "W -0.15", "W -0.15", "W -0.15", "W 0.13", "W 0.13", "W 0.13"], "Bader_charges_e": ["W +0.35"], "one_electron_levels_in_the_gap_eV": {"HSE06": ["0.84 (×2): up, filled, 81% on W, 19% on S", "0.91: up, filled, 79% on W, 21% on S", "0.12 (×2): down, filled, 74% on W, 26% on S"], "r²SCAN+rVV10 with spin–orbit coupling": ["0.16: filled", "0.81: filled", "0.95: filled", "1.06: filled"]}, "charge_correction_eV": 0.7, "nearest_atoms": ["W 0.00 0.00 1.81", "W 1.62 0.94 -0.08", "W -1.62 0.94 -0.08", "W 0.00 -1.87 -0.09", "S 0.00 0.00 -1.60", "S 1.58 2.75 1.49", "S -1.59 -2.74 1.49", "S -1.58 2.75 1.49", "S 3.17 0.00 1.49", "S 1.59 -2.74 1.49", "S -3.17 0.00 1.49"], "next_states_found": [{"higher_by_eV": {"HSE06": 0.19}, "net_spin_μB": 1, "structure": "One W lies 0.16 Å inwards and 0.77 Å sideways from a site of S, with 4 W at 2.44 (×2), 2.84 and 3.23 Å and 3 S at 2.56 (×2) and 2.92 Å."}]}], "lowest_neutral_shapes_of_the_search": [{"method": "r²SCAN+rVV10, roughly, in the small cell", "above_the_lowest_eV": 0.0, "net_spin_μB": 2, "structure": "One W lies 0.26 Å outwards and 0.23 Å sideways from a site of S, with 3 W at 2.51 and 2.68 (×2) Å and 3 S at 2.95, 2.98 and 3.20 Å."}, {"method": "r²SCAN+rVV10, roughly, in the small cell", "above_the_lowest_eV": 0.2, "net_spin_μB": 0, "structure": "One W lies 0.79 Å sideways from a site of S, with 4 W at 2.45 (×2), 2.88 and 3.30 Å and 3 S at 2.50, 2.54 and 3.16 Å."}, {"method": "r²SCAN+rVV10, roughly, in the small cell", "above_the_lowest_eV": 0.3, "net_spin_μB": 0, "structure": "One W lies 1.15 Å sideways from a site of S, with 4 W at 2.33, 2.63, 3.10 and 3.28 Å and 3 S at 2.41, 2.57 and 2.60 Å. Of the host's atoms, these have drawn apart: S–W from 2.42 to 3.36 Å."}], "run_times": ["r²SCAN+rVV10 single point in our DFT code (48 atoms): 14 s on 4 vCPUs (AMD EPYC).", "r²SCAN+rVV10 rough relaxations of the search, up to eight in turn, in our DFT code, 22 runs (48 atoms): 44 to 1,611 s each on 4 vCPUs (AMD EPYC, Intel Xeon).", "relaxations with a learned potential, and not DFT (48 atoms): 13 s on one shared H100.", "relaxations with the learned potential PET-MAD, and not DFT (48 atoms): 72 s on 16 vCPUs (Intel Xeon).", "r²SCAN+rVV10 single point in our DFT code, 6 runs (108 atoms): 24 to 667 s each on 16 vCPUs (AMD EPYC, Intel Xeon, Intel Xeon 6975P-C).", "r²SCAN+rVV10 relaxation in our DFT code, 13 runs (108 atoms): 80 to 358 s each on 16 vCPUs (AMD EPYC, Intel Xeon).", "HSE06 single point in our DFT code (108 atoms): 12 s on one H200.", "HSE06 relaxation in our DFT code, 13 runs (108 atoms): 144 to 1,780 s each on 16 vCPUs (AMD EPYC, AMD EPYC 9755, Intel Xeon, Intel Xeon 6975P-C).", "HSE06 search for a lower electronic state in our DFT code, 5 runs (108 atoms): 33 to 51 s each on one H100.", "r²SCAN+rVV10 search for a lower electronic state in our DFT code, 7 runs (108 atoms): 141 to 804 s each on 16 vCPUs (AMD EPYC, Intel Xeon).", "screened hybrid single point in our DFT code (108 atoms): 218 s on 32 vCPUs (AMD EPYC).", "screened hybrid single point with a search for a lower electronic state in our DFT code, 4 runs (108 atoms): 35 to 88 s each on one H100.", "rev-vdW-DF2 single point in our DFT code (108 atoms): 20 s on 16 vCPUs (AMD EPYC).", "rev-vdW-DF2 relaxation with a search for a lower electronic state in our DFT code, 4 runs (108 atoms): 122 to 540 s each on 16 vCPUs (AMD EPYC, Intel Xeon).", "r²SCAN+rVV10 spin–orbit single point in our DFT code (108 atoms): 127 s on 32 vCPUs (Intel Xeon).", "r²SCAN+rVV10 spin–orbit single point with a search for a lower electronic state in our DFT code, 4 runs (108 atoms): 16 to 38 s each on one H100."]}